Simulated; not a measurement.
{"material": "amorphous SiO₂/largely crystalline HfO₂ with an oxide layer of Ta, at 3.6×10¹⁴ cations/cm²", "family": "thinner and thicker dipole layers between amorphous silica and largely crystalline hafnia", "design": {"dopant": "Ta", "codopant": null, "share": 50, "cations": 4}, "added_cations_1e14_per_cm2": {"Ta": 3.63}, "method": "Learned potentials made this structure. NEP89 quenched the two films, and PET-MAD relaxed them, and then, with every mass set to 25 u, melted the middle of the stack at 5000 K, held it at 3200 K for 4.5 ps, cooled it to 1400 K in 9 ps and then to 100 K, and relaxed it. r²SCAN at 500 eV (PAW, Γ point, dipole correction) then relaxed it for up to 12 steps, towards 0.12 eV/Å. Atoms tagged 0 stayed where the potentials put them, and those tagged 2 moved as one body. The undoped stacks' and crystalline oxides' values were calculated beforehand in the DFT code, with the same PAW files. A threshold shift is the vacuum step of a blank, which is the same stack with a layer of HfO₂, less this stack's. The blank's layer has as many cations as this one. What HSE06 adds to the blank is taken from a blank with eight. No cell was tested for whether bonds still join the silica to the hafnia.", "check_against_measurements": "At this dose the method failed its check. With La, Al and Y, mean shifts from the blank were 0.165 V off, where predicting no shift gives 0.166, though the three came out in the measured order. From the stack with no layer, which wasn't the check's zero, they were 0.05 V off. The measured values were interpolated or scaled from other doses, and the other elements and quantities are unchecked at this one. Measured with Ta alone, in other stacks: about +0.1 V from a cap of unknown dose (Sato et al., VLSI Symposium 2008).", "limits": "There is no silicon channel, gate metal or fixed charge, and the layer was put at the interface by hand. The potentials have no explicit long-range electrostatics. PET-MAD's energies favour large dipoles more than r²SCAN's do, so it probably exaggerates differences between layers. The slab's free faces can set its gap. The melt's height is fixed by an assumed volume for each oxide, which the added thickness mostly repeats.", "note": "This is one small glass. Its step scatters from glass to glass by 0.6 to 1.2 V, depending on the layer, so only the mean of many is a prediction. A state's shares are as the DFT code divides it among the atoms, and another division would give other shares.", "zero_of_the_shifts": "The blank only adds HfO₂ to HfO₂, which should shift nothing, yet its vacuum step lies 0.21 ± 0.05 V from that of the stack with no layer, for an unknown cause. So the zero of these shifts is unsure by about that much, and those from the blank were mostly more negative than the measured ones.", "threshold_shift_of_all_cells_V": {"mean": -0.264, "standard_error": 0.068, "cells": 128, "mean_from_the_stack_with_no_layer": -0.051}, "r2SCAN": {"vacuum_step_hafnia_less_silica_eV": -2.134, "slab_gap_eV": 4.236, "highest_filled_state_shares": {"O": 0.95, "Si": 0.02, "Hf": 0.02, "Ta": 0.01}, "lowest_empty_state_shares": {"O": 0.41, "Si": 0.0, "Hf": 0.54, "Ta": 0.05}, "threshold_shift_V": -0.237, "largest_force_left_eV_per_angstrom": 0.095, "dopants": {"Ta": {"effective_coordination_number": 4.49, "oxygen_bond_angstrom": 1.903, "share_of_its_oxygens_on_Si": 0.39, "share_of_its_oxygens_on_Hf": 0.67}}, "Si_O_Si_bridges": 37, "oxygens_on_one_Si": 22, "O_O_bonds": 0}, "structure_from_the_learned_potentials": {"cell_angstrom": [10.5, 10.5, 29.0], "elements": "O O Si O Si Si Si O O O O Si O O O O O O O Si O Si O Si O Si Si O O Si O Si O O O O O Si O O Si O Si Si O O Si O O O O Si Si O O O Si O Si O O O O O O O O Si O Si Si O O O O O Hf O O Hf Hf Hf O O Hf O O O O O Hf O O Hf Hf Hf Hf O O O O O Hf O Hf O O O Hf O O O O O O O Hf Hf Hf Hf Hf O Hf Hf O O O O O O Hf O O Hf O O O Hf O O Hf O O O Ta Ta O O O O O O O Ta Ta O O O", "tags": "10101110010010010110101010010010010000111011101000000100111001110110001011212111111121122221121212111121122121122222111111212111111121111221111111111111111111", "positions_angstrom": [[3.563, 1.336, 10.259], [4.858, 1.587, 7.876], [4.954, 6.861, 9.778], [4.294, 5.002, 6.954], [0.725, 4.339, 12.851], [3.12, 0.548, 11.612], [10.239, 5.546, 15.436], [9.667, 4.363, 6.358], [8.791, 8.791, 8.502], [1.467, 0.426, 11.537], [9.619, 6.216, 8.022], [8.195, 3.984, 6.979], [4.096, 6.039, 10.878], [8.882, 0.385, 5.407], [7.023, 5.058, 6.623], [10.043, 2.795, 10.215], [2.601, 3.229, 6.142], [3.444, 1.291, 13.013], [7.487, 2.384, 10.767], [2.325, 1.642, 6.243], [0.714, 4.56, 14.522], [7.65, 1.052, 6.253], [9.089, 8.356, 16.846], [9.894, 7.629, 8.758], [3.95, 9.642, 11.681], [5.708, 5.776, 7.211], [1.197, 8.036, 6.482], [0.456, 7.018, 15.459], [0.794, 8.129, 8.08], [0.125, 5.529, 6.928], [5.736, 8.074, 10.509], [8.999, 10.402, 8.508], [2.305, 1.253, 7.846], [8.926, 3.007, 14.933], [0.942, 1.291, 5.501], [7.701, 0.554, 7.805], [5.988, 5.991, 8.798], [3.509, 1.893, 8.753], [6.495, 10.434, 11.462], [8.749, 5.804, 14.896], [3.549, 5.293, 12.217], [0.524, 9.231, 5.63], [5.527, 9.136, 11.727], [5.371, 8.428, 16.359], [10.318, 5.599, 12.4], [8.339, 3.732, 8.576], [3.316, 4.435, 16.55], [3.242, 3.494, 8.763], [4.696, 9.592, 7.319], [5.389, 7.23, 6.549], [7.774, 2.646, 6.2], [4.857, 0.524, 6.618], [4.173, 8.086, 7.227], [8.484, 4.879, 10.786], [3.883, 7.493, 8.721], [3.593, 0.827, 5.634], [8.54, 3.438, 10.11], [1.559, 1.704, 14.969], [9.217, 6.187, 11.368], [1.544, 5.079, 7.588], [6.196, 0.616, 5.72], [8.787, 0.922, 12.481], [4.551, 4.091, 12.523], [9.95, 7.202, 10.323], [0.556, 6.672, 5.862], [9.448, 0.288, 10.011], [2.104, 4.559, 12.062], [10.387, 0.167, 5.987], [2.803, 8.039, 6.366], [2.924, 4.26, 7.358], [7.239, 1.29, 11.982], [10.269, 0.291, 7.598], [5.109, 2.839, 20.353], [8.55, 1.088, 20.79], [6.173, 4.58, 21.769], [10.003, 0.342, 15.748], [1.898, 6.327, 22.746], [5.263, 6.228, 19.976], [0.251, 2.816, 12.638], [8.993, 4.563, 18.671], [2.625, 0.13, 15.235], [0.042, 2.368, 15.942], [2.431, 1.093, 19.256], [8.545, 8.049, 20.81], [9.583, 1.078, 22.524], [3.61, 4.037, 15.043], [2.627, 9.699, 20.878], [6.172, 1.08, 21.776], [8.369, 2.828, 22.87], [3.228, 8.078, 22.707], [7.061, 6.333, 21.151], [6.227, 7.11, 15.855], [0.423, 7.608, 18.919], [1.898, 9.824, 22.749], [4.113, 8.111, 20.826], [7.062, 2.829, 21.151], [1.694, 3.014, 19.006], [8.367, 6.322, 22.866], [7.842, 6.396, 18.974], [10.222, 10.093, 18.874], [3.915, 8.542, 15.59], [6.578, 5.126, 14.023], [9.585, 4.578, 22.511], [8.713, 8.631, 14.192], [4.659, 2.693, 13.9], [3.224, 1.076, 22.697], [0.147, 2.82, 21.808], [3.238, 6.428, 13.401], [7.062, 9.83, 21.154], [8.575, 4.725, 20.76], [2.719, 6.342, 20.878], [8.367, 9.824, 22.877], [0.146, 6.326, 21.81], [0.146, 9.824, 21.819], [6.171, 8.08, 21.778], [0.858, 4.573, 23.584], [4.154, 4.543, 20.889], [4.106, 1.082, 20.735], [7.246, 7.136, 13.876], [8.764, 1.07, 18.716], [1.936, 6.288, 18.886], [6.181, 9.789, 16.18], [9.584, 8.078, 22.52], [9.05, 8.342, 18.814], [3.226, 4.58, 22.696], [5.285, 7.969, 17.909], [2.025, 10.022, 17.001], [2.972, 8.034, 19.015], [2.554, 5.967, 16.719], [3.052, 4.576, 19.133], [6.022, 6.12, 17.834], [5.07, 9.827, 20.37], [0.858, 1.078, 23.593], [2.492, 7.25, 14.977], [8.074, 6.968, 12.143], [4.346, 1.092, 15.464], [10.122, 4.691, 16.809], [1.897, 2.825, 22.744], [0.857, 8.073, 23.591], [7.644, 9.828, 19.149], [1.72, 9.702, 18.899], [4.742, 4.758, 17.286], [7.898, 2.944, 19.211], [2.651, 2.913, 20.908], [10.29, 1.345, 11.409], [7.47, 4.124, 15.284], [7.485, 4.763, 17.097], [7.777, 1.34, 17.05], [6.387, 1.953, 13.154], [6.077, 2.853, 15.618], [5.872, 8.381, 13.124], [2.223, 3.316, 17.101], [1.466, 9.022, 14.499], [5.912, 1.117, 16.697], [10.023, 9.018, 15.362], [10.362, 2.297, 18.06], [0.463, 4.717, 19.278], [5.126, 1.167, 18.284]]}, "structure_after_r2SCAN": {"cell_angstrom": [10.5, 10.5, 29.0], "elements": "O O Si O Si Si Si O O O O Si O O O O O O O Si O Si O Si O Si Si O O Si O Si O O O O O Si O O Si O Si Si O O Si O O O O Si Si O O O Si O Si O O O O O O O O Si O Si Si O O O O O Hf O O Hf Hf Hf O O Hf O O O O O Hf O O Hf Hf Hf Hf O O O O O Hf O Hf O O O Hf O O O O O O O Hf Hf Hf Hf Hf O Hf Hf O O O O O O Hf O O Hf O O O Hf O O Hf O O O Ta Ta O O O O O O O Ta Ta O O O", "tags": "10101110010010010110101010010010010000111011101000000100111001110110001011212111111121122221121212111121122121122222111111212111111121111221111111111111111111", "positions_angstrom": [[3.58, 1.39, 10.284], [4.858, 1.587, 7.876], [4.994, 6.914, 9.759], [4.294, 5.002, 6.954], [0.848, 4.358, 12.816], [3.165, 0.631, 11.664], [10.51, 5.79, 15.342], [9.667, 4.363, 6.358], [8.791, 8.791, 8.502], [1.519, 0.469, 11.593], [9.619, 6.216, 8.022], [8.195, 3.984, 6.979], [4.157, 6.109, 10.863], [8.882, 0.385, 5.407], [7.023, 5.058, 6.623], [10.004, 2.932, 10.344], [2.601, 3.229, 6.142], [3.521, 1.394, 13.077], [7.432, 2.498, 10.775], [2.325, 1.642, 6.243], [0.857, 4.667, 14.465], [7.65, 1.052, 6.253], [9.54, 8.642, 16.816], [9.894, 7.629, 8.758], [4.021, 9.739, 11.73], [5.708, 5.776, 7.211], [1.197, 8.036, 6.482], [0.796, 7.218, 15.295], [0.794, 8.129, 8.08], [0.125, 5.529, 6.928], [5.762, 8.153, 10.478], [8.999, 10.402, 8.508], [2.305, 1.253, 7.846], [9.046, 3.337, 14.826], [0.942, 1.291, 5.501], [7.701, 0.554, 7.805], [5.988, 5.991, 8.798], [3.509, 1.893, 8.753], [6.551, 10.537, 11.379], [9.011, 6.108, 14.862], [3.684, 5.412, 12.233], [0.524, 9.231, 5.63], [5.597, 9.242, 11.682], [5.716, 8.801, 16.305], [10.331, 5.49, 12.299], [8.339, 3.732, 8.576], [3.743, 4.848, 16.529], [3.242, 3.494, 8.763], [4.696, 9.592, 7.319], [5.389, 7.23, 6.549], [7.774, 2.646, 6.2], [4.857, 0.524, 6.618], [4.173, 8.086, 7.227], [8.373, 5.013, 10.734], [3.883, 7.493, 8.721], [3.593, 0.827, 5.634], [8.493, 3.538, 10.129], [1.866, 2.109, 15.146], [9.268, 6.214, 11.325], [1.544, 5.079, 7.588], [6.196, 0.616, 5.72], [8.818, 1.047, 12.462], [4.71, 4.215, 12.506], [10.052, 7.203, 10.304], [0.556, 6.672, 5.862], [9.477, 0.367, 9.992], [2.242, 4.675, 12.105], [10.387, 0.167, 5.987], [2.803, 8.039, 6.366], [2.924, 4.26, 7.358], [7.261, 1.379, 11.96], [10.269, 0.291, 7.598], [5.554, 3.257, 20.325], [9.001, 1.503, 20.762], [6.621, 5.002, 21.741], [10.276, 0.614, 15.541], [2.346, 6.748, 22.718], [5.703, 6.651, 19.951], [0.466, 2.799, 12.683], [9.38, 4.969, 18.618], [2.873, 0.473, 15.195], [0.164, 2.656, 15.838], [2.851, 1.48, 19.199], [8.992, 8.471, 20.781], [10.031, 1.5, 22.496], [3.959, 4.406, 15.023], [3.071, 10.123, 20.856], [6.619, 1.502, 21.748], [8.817, 3.25, 22.842], [3.676, 8.5, 22.679], [7.509, 6.754, 21.123], [6.611, 7.492, 15.848], [0.862, 8.051, 18.959], [2.346, 10.246, 22.722], [4.545, 8.541, 20.798], [7.51, 3.251, 21.123], [2.117, 3.408, 18.947], [8.815, 6.744, 22.838], [8.274, 6.814, 18.953], [10.614, 10.51, 18.838], [4.262, 8.842, 15.543], [6.777, 5.465, 14.01], [10.033, 5.0, 22.483], [9.02, 8.874, 14.115], [4.814, 2.881, 13.928], [3.672, 1.498, 22.669], [0.594, 3.242, 21.78], [3.442, 6.603, 13.371], [7.509, 10.252, 21.126], [9.018, 5.135, 20.733], [3.158, 6.772, 20.869], [8.815, 10.246, 22.849], [0.594, 6.747, 21.782], [0.593, 10.246, 21.791], [6.619, 8.502, 21.75], [1.306, 4.995, 23.556], [4.59, 4.954, 20.863], [4.535, 1.498, 20.676], [7.493, 7.432, 13.843], [9.157, 1.478, 18.682], [2.364, 6.698, 18.883], [6.536, 10.158, 16.079], [10.031, 8.5, 22.492], [9.493, 8.762, 18.786], [3.674, 5.002, 22.668], [5.678, 8.408, 17.875], [2.303, 10.274, 16.959], [3.404, 8.438, 18.993], [2.921, 6.346, 16.691], [3.469, 5.011, 19.145], [6.43, 6.57, 17.842], [5.515, 10.248, 20.363], [1.306, 1.5, 23.565], [2.828, 7.55, 14.922], [8.257, 7.141, 12.116], [4.59, 1.383, 15.541], [10.424, 4.968, 16.736], [2.345, 3.247, 22.716], [1.305, 8.494, 23.563], [8.059, 10.233, 19.117], [2.115, 10.082, 18.872], [5.163, 5.227, 17.235], [8.318, 3.345, 19.187], [3.091, 3.315, 20.873], [10.33, 1.403, 11.404], [7.679, 4.501, 15.287], [7.827, 5.135, 17.109], [8.171, 1.734, 16.995], [6.43, 1.987, 13.177], [6.316, 3.171, 15.584], [6.037, 8.564, 13.089], [2.782, 3.695, 17.159], [1.776, 9.308, 14.456], [6.277, 1.463, 16.66], [10.348, 9.277, 15.258], [10.753, 2.648, 17.96], [0.867, 5.125, 19.173], [5.569, 1.532, 18.282]]}, "run_times": ["melt and quench of 2 cells with the learned potential PET-MAD, 64 runs (158 atoms): 1,997 to 5,531 s each on 4 vCPUs (AMD EPYC, Intel Xeon).", "r²SCAN relaxation, 128 runs (158 atoms): 118 to 1,079 s each on 16 vCPUs (AMD EPYC, Intel Xeon).", "HSE06 single point, 4 runs (158 atoms): 459 to 984 s each on 16 vCPUs (AMD EPYC, Intel Xeon)."]}